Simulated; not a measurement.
{"formula": "FePd12Pt3", "space_group": "P4/mmm", "property": "magnetocrystalline anisotropy and orbital moments", "method": {"name": "r²SCAN with spin–orbit coupling, in the projected form, by second variation, summed by tetrahedra", "program": "dft", "known_error": "On 20 ferromagnetic metals in our tests, given their measured structures and orders, it had the measured easy direction for 16 and the anisotropy constant within a factor of two for 10, but another order can reverse its sign. r²SCAN has no unique form for spins that can tilt. On 60 random magnets with small cells, in the DFT code but with smearing, older PAW data and coarser k-meshes, the spin–orbit part in its multicollinear form, which we trust less, differed from the projected form's by a median of 21%, and had the other sign for 6. In the projected form, second variation came within 10% of self-consistent runs for 56 of the 58 of those that had both."}, "notes": ["With so heavy an element, second variation can be a third off a self-consistent result.", "The anisotropy is for 0 K, and includes the dipolar energy. We haven't tested the orbital moments against measurements.", "An element's sites are numbered as they come in the structure.", "The remaining notes are on the crystal's structure and ground state.", "r²SCAN puts the magnetic metals Cr, Fe and Co too low in energy beside many of their compounds, so one that has been made can seem unstable, most of all where that element is among its competing phases.", "r²SCAN can give a metal moments that are too large, or that the real one lacks, and can choose the wrong order."], "values": {"anisotropy_constant_MJ_per_m3": -0.41, "anisotropy_energy_meV_per_magnetic_atom": -0.61, "easy_plane_at_right_angles_to": "c", "direction_is_clear_of_the_k_point_error": true, "field_that_turns_it_out_of_the_plane_T": 2.6, "spin_magnetisation_T": 0.4, "orbital_moments_μB": {"spins along c": {"Fe": 0.041, "Pd1": 0.032, "Pd2": -0.003, "Pd3": 0.003, "Pd4": 0.033, "Pd5": 0.024, "Pt1": 0.153, "Pt2": 0.115}, "spins along a": {"Fe": 0.048, "Pd1": 0.035, "Pd2": 0.026, "Pd3": 0.021, "Pd4": 0.031, "Pd5": 0.007, "Pt1": 0.151, "Pt2": 0.125}}}, "structure": {"cell": {"a": 3.899, "c": 15.633}, "sites": [["Fe", "1a", 0, 0, 0], ["Pd", "1c", 0.5, 0.5, 0], ["Pd", "1d", 0.5, 0.5, 0.5], ["Pd", "2h", 0.5, 0.5, 0.2462], ["Pd", "4i", 0, 0.5, 0.1196], ["Pd", "4i", 0, 0.5, 0.3742], ["Pt", "1b", 0, 0, 0.5], ["Pt", "2g", 0, 0, 0.2491]], "relaxed_in": "r²SCAN", "starting_structure": "a calculated one from the Alexandria database"}, "ground_state": {"method": "r²SCAN", "program": "dft", "energy_above_hull_meV_per_atom": 21, "magnetic_order": "ferromagnetic"}, "notes_on_the_results": {"notes": ["Spin–orbit coupling is added to the collinear state by second variation. In r²SCAN the spin moments within atomic spheres are Fe 3.58, Pd1 0.39, Pd2 0.31, Pd3 0.28, Pd4 0.35, Pd5 0.33, Pt1 0.40, Pt2 0.27 μB. The magnetic atoms are taken to be those of Fe.", "The spins lie in the plane at right angles to c. Along c they cost 0.61 meV per magnetic atom more, so K = −0.41 MJ/m³, to within about 0.13 from the k-points and how they are summed.", "In meV per magnetic atom, the energy along a less that along c is made of −0.366 from spin–orbit coupling in second variation with smearing, −0.193 from removing the smearing and −0.055 from the dipolar fields between the atoms (without a sample's shape). Half the change in each element's spin–orbit energy is Fe −0.224, Pd −0.516, Pt +0.460. That splits what two elements cause together equally between them, and would add up to the first part if second order were exact. The shares leave out what removing the smearing adds, so they are at best a rough guide to which element causes the anisotropy.", "Orbital moments are means over a site's atoms, projected on orthogonalised (Löwdin) atomic orbitals, in second variation, and positive where parallel to the atom's spin.", "As a magnet it has no easy axis, and so no magnetic hardness.", "The dipolar part is summed over the spin density of the run without spin–orbit coupling. It leaves out each atom's field on itself, taking an atom to be all the points that lie nearest to it.", "In its projected form, r²SCAN sees the spin density only along the direction that is being tested, so a tilt of the spins away from that direction has no exchange field.", "The finest k-mesh has 5,400 points. The directions' energies are summed on it by tetrahedra, which have no smearing but converge more slowly with the k-mesh. The density, the spin and orbital moments and the elements' shares have a Gaussian smearing of 0.1 eV. The PAW data and the cutoff, of 627 eV, are the defaults of the DFT code."]}, "run_times": {"this_property": ["r²SCAN single point (16 atoms, 200 k-points, spin-polarised): 43 s on 8 vCPUs (Intel Xeon).", "NumPy and SciPy, dipolar sum over the spin density: 10 s on 8 vCPUs (Intel Xeon).", "r²SCAN single point with force-theorem magnetic anisotropy, continued from the converged state, 2 runs (16 atoms, 200 k-points, spin-polarised): 6.2 min (1,600-point k-mesh for the non-self-consistent bands) and 14 min (5,400-point k-mesh for the non-self-consistent bands) on 8 vCPUs (Intel Xeon).", "Together these used 2.8 vCPU-hours."]}}